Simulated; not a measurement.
{"formula": "Mn(HSO4)2", "space_group": "P2_1/c", "property": "infrared spectrum", "method": {"name": "r²SCAN+U (U = 1.7 eV on Mn), from the harmonic vibrations at Γ and the Born charges, with those charges from Berry phases, and with the electronic permittivity in HSE06", "program": "dft", "known_error": "In our tests of r²SCAN on 200 measured infrared and Raman lines of 41 crystals, half of the frequencies were within 1.6% and nine in ten within 7%, soft ones worst, but no intensity was compared with a measurement; none of those tests was on a magnet."}, "notes": ["In our tests HSE06's electronic permittivity was 5% below the measured one in MnO, and 7 to 25% below PBEsol+U's in four oxides.", "By symmetry, the optical modes are 18Ag + 18Bg, seen in Raman spectra alone; and 20Au + 19Bu, seen in infrared spectra alone.", "Only a few kinds of bond are examined in naming a mode's motion, so it may also stretch others.", "The lines are at their harmonic, transverse frequencies. Stability away from Γ wasn't calculated. Intensities are areas, averaged over directions and for a mole of the formula as it's written. A relative one has the largest as 100, and is null where symmetry forbids the line. Brackets give the direction of the field that is absorbed. Only the main shares of the kinetic energy are given.", "Harmonic stretches of bonds to H lie several per cent above the real ones.", "The remaining notes are on the crystal's structure and ground state.", "In our tests on oxides of divalent Mn or Ni, the gap in r²SCAN with a U was mostly too narrow, by up to 1.8 eV.", "r²SCAN+U can choose the wrong magnetic order, or give one to a crystal that really has none."], "structure": {"cell": {"a": 5.043, "b": 8.433, "c": 8.273, "beta": 116.54}, "sites": [["Mn", "2a", 0, 0, 0], ["H", "4e", 0.4341, 0.0166, 0.6514], ["S", "4e", 0.3367, 0.6788, 0.2751], ["O", "4e", 0.0841, 0.6254, 0.3008], ["O", "4e", 0.3055, 0.6549, 0.7171], ["O", "4e", 0.3342, 0.5871, 0.1104], ["O", "4e", 0.38, 0.1507, 0.0682]], "relaxed_in": "r²SCAN+U (U = 1.7 eV on Mn)", "starting_structure": "a calculated one from the Materials Project"}, "values": {"infrared_active_lines": 39, "strongest_line_cm-1": 3262, "its_intensity_km_per_mol": 2906, "total_intensity_km_per_mol": 10564, "highest_polar_longitudinal_frequency_cm-1": 3334, "lines": [{"frequency_cm-1": 51, "symmetry": "Au (∥ b)", "relative_intensity": 0, "raman_active": false, "kinetic_energy": "O 71%, S 17%"}, {"frequency_cm-1": 51, "symmetry": "Ag", "relative_intensity": null, "raman_active": true, "kinetic_energy": "O 69%, S 31%", "motion": "shifts HSO₄ groups"}, {"frequency_cm-1": 80, "symmetry": "Bg", "relative_intensity": null, "raman_active": true, "kinetic_energy": "O 90%", "motion": "turns HSO₄ groups"}, {"frequency_cm-1": 80, "symmetry": "Ag", "relative_intensity": null, "raman_active": true, "kinetic_energy": "O 81%, S 18%", "motion": "shifts HSO₄ groups"}, {"frequency_cm-1": 89, "symmetry": "Bu (⊥ b)", "relative_intensity": 0, "raman_active": false, "kinetic_energy": "O 92%", "motion": "turns HSO₄ groups"}, {"frequency_cm-1": 97, "symmetry": "Au (∥ b)", "relative_intensity": 0, "raman_active": false, "kinetic_energy": "O 78%, Mn 15%", "motion": "turns HSO₄ groups"}, {"frequency_cm-1": 106, "symmetry": "Au (∥ b)", "relative_intensity": 1, "raman_active": false, "kinetic_energy": "O 51%, Mn 27%, S 21%", "motion": "shifts HSO₄ groups"}, {"frequency_cm-1": 108, "symmetry": "Bg", "relative_intensity": null, "raman_active": true, "kinetic_energy": "O 71%, S 28%", "motion": "shifts HSO₄ groups"}, {"frequency_cm-1": 116, "symmetry": "Bg", "relative_intensity": null, "raman_active": true, "kinetic_energy": "O 80%, S 20%"}, {"frequency_cm-1": 119, "symmetry": "Au (∥ b)", "relative_intensity": 0, "raman_active": false, "kinetic_energy": "O 58%, Mn 37%"}, {"frequency_cm-1": 128, "symmetry": "Bu (⊥ b)", "relative_intensity": 1, "raman_active": false, "kinetic_energy": "O 66%, Mn 22%"}, {"frequency_cm-1": 133, "symmetry": "Bu (⊥ b)", "relative_intensity": 0, "raman_active": false, "kinetic_energy": "O 55%, Mn 31%"}, {"frequency_cm-1": 134, "symmetry": "Ag", "relative_intensity": null, "raman_active": true, "kinetic_energy": "O 90%", "motion": "turns HSO₄ groups"}, {"frequency_cm-1": 137, "symmetry": "Ag", "relative_intensity": null, "raman_active": true, "kinetic_energy": "O 74%, S 23%", "motion": "shifts HSO₄ groups"}, {"frequency_cm-1": 149, "symmetry": "Au (∥ b)", "relative_intensity": 0, "raman_active": false, "kinetic_energy": "O 78%", "motion": "turns HSO₄ groups"}, {"frequency_cm-1": 149, "symmetry": "Bg", "relative_intensity": null, "raman_active": true, "kinetic_energy": "O 91%", "motion": "turns HSO₄ groups"}, {"frequency_cm-1": 165, "symmetry": "Bu (⊥ b)", "relative_intensity": 2, "raman_active": false, "kinetic_energy": "Mn 53%, O 42%"}, {"frequency_cm-1": 185, "symmetry": "Ag", "relative_intensity": null, "raman_active": true, "kinetic_energy": "O 94%", "motion": "turns HSO₄ groups"}, {"frequency_cm-1": 195, "symmetry": "Au (∥ b)", "relative_intensity": 2, "raman_active": false, "kinetic_energy": "Mn 74%, O 22%"}, {"frequency_cm-1": 201, "symmetry": "Ag", "relative_intensity": null, "raman_active": true, "kinetic_energy": "O 89%", "motion": "turns HSO₄ groups"}, {"frequency_cm-1": 209, "symmetry": "Bg", "relative_intensity": null, "raman_active": true, "kinetic_energy": "O 79%, S 17%", "motion": "shifts HSO₄ groups"}, {"frequency_cm-1": 220, "symmetry": "Bu (⊥ b)", "relative_intensity": 3, "raman_active": false, "kinetic_energy": "Mn 60%, O 35%"}, {"frequency_cm-1": 223, "symmetry": "Bu (⊥ b)", "relative_intensity": 4, "raman_active": false, "kinetic_energy": "O 58%, Mn 34%"}, {"frequency_cm-1": 238, "symmetry": "Au (∥ b)", "relative_intensity": 0, "raman_active": false, "kinetic_energy": "O 53%, Mn 42%", "motion": "stretches Mn–O"}, {"frequency_cm-1": 256, "symmetry": "Au (∥ b)", "relative_intensity": 3, "raman_active": false, "kinetic_energy": "Mn 54%, O 38%", "motion": "stretches Mn–O"}, {"frequency_cm-1": 264, "symmetry": "Bg", "relative_intensity": null, "raman_active": true, "kinetic_energy": "O 83%, S 17%", "motion": "turns HSO₄ groups"}, {"frequency_cm-1": 282, "symmetry": "Bu (⊥ b)", "relative_intensity": 6, "raman_active": false, "kinetic_energy": "O 51%, Mn 42%", "motion": "stretches Mn–O"}, {"frequency_cm-1": 396, "symmetry": "Ag", "relative_intensity": null, "raman_active": true, "kinetic_energy": "O 86%", "motion": "bends HSO₄ groups"}, {"frequency_cm-1": 406, "symmetry": "Au (∥ b)", "relative_intensity": 0, "raman_active": false, "kinetic_energy": "O 88%", "motion": "bends HSO₄ groups"}, {"frequency_cm-1": 411, "symmetry": "Bg", "relative_intensity": null, "raman_active": true, "kinetic_energy": "O 86%", "motion": "bends HSO₄ groups"}, {"frequency_cm-1": 416, "symmetry": "Bu (⊥ b)", "relative_intensity": 0, "raman_active": false, "kinetic_energy": "O 88%", "motion": "bends HSO₄ groups"}, {"frequency_cm-1": 421, "symmetry": "Bg", "relative_intensity": null, "raman_active": true, "kinetic_energy": "O 98%", "motion": "bends HSO₄ groups"}, {"frequency_cm-1": 423, "symmetry": "Au (∥ b)", "relative_intensity": 2, "raman_active": false, "kinetic_energy": "O 95%", "motion": "bends HSO₄ groups"}, {"frequency_cm-1": 424, "symmetry": "Bu (⊥ b)", "relative_intensity": 0, "raman_active": false, "kinetic_energy": "O 98%", "motion": "bends HSO₄ groups"}, {"frequency_cm-1": 439, "symmetry": "Ag", "relative_intensity": null, "raman_active": true, "kinetic_energy": "O 96%", "motion": "bends HSO₄ groups"}, {"frequency_cm-1": 557, "symmetry": "Au (∥ b)", "relative_intensity": 1, "raman_active": false, "kinetic_energy": "O 63%, H 21%, S 16%", "motion": "bends HSO₄ groups"}, {"frequency_cm-1": 557, "symmetry": "Ag", "relative_intensity": null, "raman_active": true, "kinetic_energy": "O 72%, S 20%", "motion": "bends HSO₄ groups"}, {"frequency_cm-1": 559, "symmetry": "Bu (⊥ b)", "relative_intensity": 0, "raman_active": false, "kinetic_energy": "O 68%, S 28%", "motion": "bends HSO₄ groups"}, {"frequency_cm-1": 564, "symmetry": "Bu (⊥ b)", "relative_intensity": 8, "raman_active": false, "kinetic_energy": "O 72%, S 18%", "motion": "bends HSO₄ groups"}, {"frequency_cm-1": 568, "symmetry": "Ag", "relative_intensity": null, "raman_active": true, "kinetic_energy": "O 73%, S 20%", "motion": "bends HSO₄ groups"}, {"frequency_cm-1": 569, "symmetry": "Au (∥ b)", "relative_intensity": 2, "raman_active": false, "kinetic_energy": "O 70%, S 21%", "motion": "bends HSO₄ groups"}, {"frequency_cm-1": 571, "symmetry": "Bg", "relative_intensity": null, "raman_active": true, "kinetic_energy": "O 76%, S 20%", "motion": "bends HSO₄ groups"}, {"frequency_cm-1": 573, "symmetry": "Bg", "relative_intensity": null, "raman_active": true, "kinetic_energy": "O 75%, S 22%", "motion": "bends HSO₄ groups"}, {"frequency_cm-1": 593, "symmetry": "Bg", "relative_intensity": null, "raman_active": true, "kinetic_energy": "O 61%, H 26%", "motion": "bends HSO₄ groups"}, {"frequency_cm-1": 598, "symmetry": "Bu (⊥ b)", "relative_intensity": 2, "raman_active": false, "kinetic_energy": "O 55%, H 28%, S 16%", "motion": "bends HSO₄ groups"}, {"frequency_cm-1": 603, "symmetry": "Ag", "relative_intensity": null, "raman_active": true, "kinetic_energy": "O 75%, S 23%", "motion": "bends HSO₄ groups"}, {"frequency_cm-1": 606, "symmetry": "Au (∥ b)", "relative_intensity": 0, "raman_active": false, "kinetic_energy": "O 61%, H 22%, S 16%", "motion": "bends HSO₄ groups"}, {"frequency_cm-1": 627, "symmetry": "Ag", "relative_intensity": null, "raman_active": true, "kinetic_energy": "H 72%, O 21%", "motion": "bends HSO₄ groups"}, {"frequency_cm-1": 629, "symmetry": "Au (∥ b)", "relative_intensity": 0, "raman_active": false, "kinetic_energy": "O 44%, H 43%", "motion": "bends HSO₄ groups"}, {"frequency_cm-1": 634, "symmetry": "Bu (⊥ b)", "relative_intensity": 9, "raman_active": false, "kinetic_energy": "H 57%, O 35%", "motion": "bends HSO₄ groups"}, {"frequency_cm-1": 647, "symmetry": "Bg", "relative_intensity": null, "raman_active": true, "kinetic_energy": "H 62%, O 32%", "motion": "bends HSO₄ groups"}, {"frequency_cm-1": 876, "symmetry": "Bu (⊥ b)", "relative_intensity": 15, "raman_active": false, "kinetic_energy": "O 70%, S 29%", "motion": "stretches S–O"}, {"frequency_cm-1": 884, "symmetry": "Ag", "relative_intensity": null, "raman_active": true, "kinetic_energy": "O 71%, S 29%", "motion": "stretches S–O"}, {"frequency_cm-1": 885, "symmetry": "Au (∥ b)", "relative_intensity": 9, "raman_active": false, "kinetic_energy": "O 69%, S 30%", "motion": "stretches S–O"}, {"frequency_cm-1": 906, "symmetry": "Bg", "relative_intensity": null, "raman_active": true, "kinetic_energy": "O 75%, S 25%", "motion": "stretches S–O"}, {"frequency_cm-1": 1058, "symmetry": "Au (∥ b)", "relative_intensity": 20, "raman_active": false, "kinetic_energy": "O 84%, S 15%", "motion": "stretches S–O symmetrically"}, {"frequency_cm-1": 1067, "symmetry": "Ag", "relative_intensity": null, "raman_active": true, "kinetic_energy": "O 82%, S 18%", "motion": "stretches S–O"}, {"frequency_cm-1": 1073, "symmetry": "Bu (⊥ b)", "relative_intensity": 10, "raman_active": false, "kinetic_energy": "O 83%, S 16%", "motion": "stretches S–O symmetrically"}, {"frequency_cm-1": 1097, "symmetry": "Bg", "relative_intensity": null, "raman_active": true, "kinetic_energy": "O 76%, S 24%", "motion": "stretches S–O symmetrically"}, {"frequency_cm-1": 1140, "symmetry": "Bu (⊥ b)", "relative_intensity": 13, "raman_active": false, "kinetic_energy": "O 53%, S 28%, H 18%", "motion": "stretches S–O antisymmetrically"}, {"frequency_cm-1": 1167, "symmetry": "Ag", "relative_intensity": null, "raman_active": true, "kinetic_energy": "O 57%, S 39%", "motion": "stretches S–O antisymmetrically"}, {"frequency_cm-1": 1187, "symmetry": "Au (∥ b)", "relative_intensity": 41, "raman_active": false, "kinetic_energy": "O 56%, S 43%", "motion": "stretches S–O antisymmetrically"}, {"frequency_cm-1": 1187, "symmetry": "Bg", "relative_intensity": null, "raman_active": true, "kinetic_energy": "O 49%, S 30%, H 21%", "motion": "stretches S–O antisymmetrically"}, {"frequency_cm-1": 1197, "symmetry": "Ag", "relative_intensity": null, "raman_active": true, "kinetic_energy": "O 56%, S 43%", "motion": "stretches S–O antisymmetrically"}, {"frequency_cm-1": 1212, "symmetry": "Bu (⊥ b)", "relative_intensity": 55, "raman_active": false, "kinetic_energy": "O 56%, S 44%", "motion": "stretches S–O antisymmetrically"}, {"frequency_cm-1": 1221, "symmetry": "Au (∥ b)", "relative_intensity": 1, "raman_active": false, "kinetic_energy": "O 55%, S 43%", "motion": "stretches S–O antisymmetrically"}, {"frequency_cm-1": 1230, "symmetry": "Bg", "relative_intensity": null, "raman_active": true, "kinetic_energy": "O 50%, S 35%, H 15%", "motion": "stretches S–O antisymmetrically"}, {"frequency_cm-1": 1263, "symmetry": "Au (∥ b)", "relative_intensity": 2, "raman_active": false, "kinetic_energy": "H 86%", "motion": "bends HSO₄ groups"}, {"frequency_cm-1": 1291, "symmetry": "Ag", "relative_intensity": null, "raman_active": true, "kinetic_energy": "H 85%", "motion": "bends HSO₄ groups"}, {"frequency_cm-1": 1308, "symmetry": "Bu (⊥ b)", "relative_intensity": 24, "raman_active": false, "kinetic_energy": "H 70%, S 16%", "motion": "bends HSO₄ groups"}, {"frequency_cm-1": 1354, "symmetry": "Bg", "relative_intensity": null, "raman_active": true, "kinetic_energy": "H 55%, S 23%, O 22%", "motion": "bends HSO₄ groups"}, {"frequency_cm-1": 3259, "symmetry": "Ag", "relative_intensity": null, "raman_active": true, "kinetic_energy": "H 94%", "motion": "stretches O–H"}, {"frequency_cm-1": 3262, "symmetry": "Au (∥ b)", "relative_intensity": 100, "raman_active": false, "kinetic_energy": "H 94%", "motion": "stretches O–H"}, {"frequency_cm-1": 3298, "symmetry": "Bg", "relative_intensity": null, "raman_active": true, "kinetic_energy": "H 94%", "motion": "stretches O–H"}, {"frequency_cm-1": 3319, "symmetry": "Bu (⊥ b)", "relative_intensity": 23, "raman_active": false, "kinetic_energy": "H 94%", "motion": "stretches O–H"}]}, "ground_state": {"method": "r²SCAN+U", "program": "dft", "energy_above_hull_meV_per_atom": 0, "magnetic_order": "antiferromagnetic"}, "notes_on_the_results": {"notes": ["The Born charges, as means over directions and each element's atoms, are 2.58 for Mn, 0.68 for H, 3.61 for S and −1.40 for O. A line's dipole needn't follow from the mean Born charges, since their principal values run from 0.32 to 1.35 for H and from −2.78 to −0.68 for O."]}, "run_times": {"this_property": ["r²SCAN+U finite-difference Γ-point phonons with their ground state (26 atoms, 36 k-points, spin-polarised): 17 min on 16 vCPUs (Intel Xeon).", "r²SCAN+U single point with Berry-phase polarisation, 40 runs (26 atoms, 45 k-points, spin-polarised): 15 to 36 s each on 16 vCPUs (Intel Xeon), summing to 14 min.", "HSE06 single point (26 atoms, 8 k-points, spin-polarised): 42 s on 16 vCPUs (Intel Xeon).", "HSE06 DFPT permittivity and Born charges with their ground state (26 atoms, 8 k-points, further k-points of its own for the field's response, spin-polarised): 11 min on 16 vCPUs (Intel Xeon).", "Together these used 11 vCPU-hours."]}}